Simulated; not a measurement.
{"formula": "Ac3NpP2N8", "space_group": "P-3m1", "property": "effective masses", "method": {"name": "r²SCAN without spin–orbit coupling or phonons, as the bare bands' conductivity masses, averaged over each edge's carriers at 300 K", "program": "The DFT code and BoltzTraP2 26.3.1", "known_error": "We have no test on magnets or on bands as narrow as its electrons', whose masses depend strongly on the functional, and whose real carriers often hop as small polarons."}, "notes": ["A carrier's mass is the harmonic mean over directions.", "The distance to the next band is the least at one k-point, among the states within 0.1 eV of the edge.", "The moments are held in their order, which a real crystal may have lost at 300 K. Another order, even of nearly the same energy, can halve or double a heavy mass.", "Values are capped at 50 mₑ. A heavier mass is only rough, and the interpolation's noise can make it far too light.", "In reality an actinide's 5f bands are much changed by spin–orbit coupling and by correlation, which are left out, so the figures for any edge that is made of them are only a rough guide.", "The remaining notes are on the crystal's structure and ground state.", "A partly filled 5f shell has several states in r²SCAN, and a calculation can end in one that is up to 0.1 eV per atom above the lowest, with another gap and another ranking of the magnetic orders.", "The ground state's moments on neptunium are the spins alone, without the orbital moments that spin–orbit coupling brings. The real moments on neptunium, and their order, may be quite different, or they may vanish.", "r²SCAN puts the filled 5f levels of neptunium too high and the empty ones too low, so the real gap may be much wider than r²SCAN's.", "The ground state's two gaps alone don't show whether spin–orbit coupling has inverted the bands.", "With spin–orbit coupling a gap in r²SCAN is usually too narrow, unless the bands are inverted, so it needn't be nearer the real one than the gap without.", "r²SCAN can choose the wrong magnetic order, or give one to a crystal that really has none."], "caution": "Some of these results are doubtful; see the notes after them.", "structure": {"cell": {"a": 5.711, "c": 7.28}, "sites": [["Ac", "1a", 0, 0, 0], ["Ac", "2d", "1/3", "2/3", 0.321], ["Np", "1b", 0, 0, 0.5], ["P", "2d", "1/3", "2/3", 0.7792], ["N", "2d", "1/3", "2/3", 0.9974], ["N", "6i", 0.1782, 0.8218, 0.6875]], "relaxed_in": "r²SCAN", "starting_structure": "a calculated one from the Alexandria database"}, "values": {"electron_mass_mₑ": 3.6, "electron_masses_by_direction_mₑ": {"in the ab plane": 2.4, "along c": "over 50"}, "electron_density_of_states_mass_mₑ": 7.5, "effective_density_of_conduction_states_at_300_K_per_cm3": 5.2e+20, "distance_to_the_next_conduction_band_of_its_spin_eV": 0.11, "hole_mass_mₑ": 0.81, "hole_masses_by_direction_mₑ": {"in the ab plane": 0.54, "along c": "over 50"}, "hole_density_of_states_mass_mₑ": 1.3, "effective_density_of_valence_states_at_300_K_per_cm3": 3.8e+19, "distance_to_the_next_valence_band_of_its_spin_eV": 0.53}, "ground_state": {"method": "r²SCAN", "program": "dft", "energy_above_hull_meV_per_atom": 0, "magnetic_order": "antiferromagnetic", "kind_of_order_is_decided_in_this_method": false}, "notes_on_the_results": {"notes": ["Spin–orbit coupling, which is left out, takes much of r²SCAN's gap, so the real masses may be far from these, and even several times lighter.", "Electrons: 2.38 mₑ in the ab plane and 1300 along c, with a harmonic mean of 3.56. Their density-of-states mass, with all bands and valleys, is 7.55 mₑ. At the edge's own wavevector, the next band of its spin lies 0.24 eV higher. Among the states within 0.1 eV of the edge, that vertical distance falls to about 0.11 eV.", "Holes: 0.54 mₑ in the ab plane and over 100000 along c, with a harmonic mean of 0.81. Their density-of-states mass, with all bands and valleys, is 1.32 mₑ. At the edge's own wavevector, the next band of its spin lies 0.76 eV lower. Among the states within 0.1 eV of the edge, that vertical distance falls to about 0.53 eV.", "The gap of these bands, 0.38 eV, is well under HSE06's, 1.82, so their edges may be other states than the real ones, or have other shapes.", "The magnetic cell is twice as large as the crystal's primitive cell. That folds the bands, so the next band can be the same one, brought from another wavevector.", "The remaining notes are on the crystal's structure and ground state.", "The magnetic order is undecided, since the lowest states are too close to rank with confidence.", "The gap depends on the order: in r²SCAN and on the same k-points, another state, with a net moment of 2.0 μB per formula unit, has a gap that is 0.08 eV narrower."]}, "run_times": {"this_property": ["r²SCAN single point with band energies, 7 runs (28 atoms, 144 k-points, spin-polarised): from 18 s (bands at 2 k-points) to 2.4 min (bands at 320 k-points) on 16 vCPUs, summing to 8.9 min.", "BoltzTraP2, band interpolation and Boltzmann transport (28 atoms, 10 bands, 250 irreducible k-points): 7 s on 4 vCPUs (AMD EPYC).", "Together these used 2.4 vCPU-hours."]}}